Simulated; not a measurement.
{"formula": "KTcCl3", "space_group": "C2/c", "property": "orbital make-up of the electronic states", "method": {"name": "r²SCAN+rVV10, with Löwdin's projections of the states", "program": "our DFT code", "known_error": "In our tests on 61 crystals, our DFT code and VASP agreed within 0.05 eV on a centre and 1 point on a share nine times in ten, but another choice of orbitals often changes a share by 10 to 60% of itself, and typically moves a centre by 0.1 eV, or by 0.3 for an early metal's d and 0.7 for a metal's p."}, "notes": ["Our DFT code projects the states on free atoms' orbitals, made orthogonal by Löwdin's method, and our own script averages over energy, so counts and shares are approximate.", "A shell's centre is the mean energy of the middle 80% of its filled states, over all its element's atoms, and its marks are the means around their 10% and 90% points. Its count includes its share of the bonds, so a formally empty shell has one too.", "Energies are from the valence-band top, and states are counted down to −12 eV, or −17 for K 3p and Cl 3p. A shell may have gaps between its marks, so its centre is a mean and needn't be a level. Weight in a distant band can pull a mark far out, and the centre too.", "The shares of the highest filled and the lowest empty state are means over any states that are degenerate with them. Those within 0.3 eV can differ, since a flatter band nearby can outweigh that state.", "The rest of the states lies in shells that aren't named, such as most elements' outer s, or in no orbital, as between the atoms. Most metals' empty p shells aren't projected on, so their neighbours' counts and shares take in part of that weight.", "The remaining notes are on the crystal's structure and ground state.", "The gap of a halide in r²SCAN+rVV10 is typically 25 to 35% too narrow, by our tests."], "structure": {"cell": {"a": 8.258, "b": 13.81, "c": 8.631, "beta": 93.27}, "sites": [["K", "8f", 0.0433, 0.1658, 0.4901], ["Tc", "8f", 0.0921, 0.4498, 0.1761], ["Cl", "8f", 0.053, 0.3916, 0.5578], ["Cl", "8f", 0.1837, 0.0169, 0.1711], ["Cl", "8f", 0.221, 0.2938, 0.2082]], "relaxed_in": "r²SCAN+rVV10", "starting_structure": "a calculated one from the Materials Project"}, "values": {"filled_shells": {"K 3p": {"electrons_per_atom": 6.0, "centre_eV": -13.56, "lower_mark_eV": -13.6, "upper_mark_eV": -13.5}, "Tc 4d": {"electrons_per_atom": 5.7, "centre_eV": -2.9, "lower_mark_eV": -5.4, "upper_mark_eV": -0.1}, "Cl 3p": {"electrons_per_atom": 5.5, "centre_eV": -3.8, "lower_mark_eV": -5.6, "upper_mark_eV": -2.3}}, "shares_within_0.3_eV_of_the_valence_band_top_percent": {"Tc 4d": 81, "Cl 3p": 16, "the rest": 2}, "shares_within_0.3_eV_of_the_conduction_band_bottom_percent": {"Tc 4d": 81, "Cl 3p": 13, "the rest": 6}, "shares_of_the_highest_filled_state_percent": {"Tc 4d": 80, "Cl 3p": 18, "the rest": 1}, "shares_of_the_lowest_empty_state_percent": {"Tc 4d": 86, "Cl 3p": 8, "the rest": 5}}, "ground_state": {"method": "r²SCAN+rVV10", "program": "our DFT code", "energy_above_hull_meV_per_atom": 57, "magnetic_order": "none"}, "notes_on_the_results": {"notes": ["The highest energy at which K 3p holds most of the states is −13.45 eV, and the next band begins 7.15 eV above that.", "The remaining notes are on the crystal's structure and ground state.", "The crystal's relaxation began in space group Cc with 20 atoms in the primitive cell, and ended within 0.03 Å of the higher symmetry of space group C2/c."]}, "run_times": {"this_property": ["Our DFT code, r²SCAN+rVV10 single point with density of states (20 atoms, 48 k-points, 448-point k-mesh for the density of states): 2.0 min on 16 vCPUs (AMD EPYC)."]}}